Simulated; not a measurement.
{"formula": "SrCd2Sb2", "space_group": "P-3m1", "property": "formation and cohesive energy", "units": {"formation energy": "eV per atom", "cohesive energy": "eV per atom"}, "notes": ["The measured volume is a single paper's, mostly at room temperature, and other papers' can differ from it by 1 or 2%.", "These energies are for 0 K, without zero-point motion, and without spin–orbit coupling unless their method names it.", "The starting structure is a measured one from the Crystallography Open Database, with 5 atoms in the primitive cell.", "A method without structure_from relaxed the crystal itself. Its time sums all of its runs on this crystal, with any search of magnetic orders. A method with structure_from starts from that ground state, whose runs its time leaves out, and so does one with relaxed_again_from, which then relaxes the crystal by its own method. Runs on elements and free atoms, which many crystals share, are mostly left out too. Machines differ, so like runs' times can differ severalfold. K-points are counted before symmetry."], "calculated": {"the local density approximation": [{"method": "LDA", "program": "our DFT code", "notes": ["Its PAW files were made for PBE, and in tests two programs' LDA formation energies typically differed by 0.01 eV per atom, and by 0.02 in oxides."], "values": {"formation energy": -0.523}, "vCPU_hours": 0.25, "longest_run": "Our DFT code, LDA single point with band energies (5 atoms, 375 k-points, bands at 668 k-points): 35 s on 16 vCPUs (Intel Xeon)"}], "GGAs": [{"method": "AM05", "program": "VASP 6.6.1", "values": {"formation energy": -0.492}}, {"method": "BLYP", "program": "our DFT code", "values": {"formation energy": -0.551}, "vCPU_hours": 0.15, "longest_run": "Our DFT code, BLYP single point with band energies (5 atoms, 320 k-points, bands at 161 k-points): 20 s on 4 vCPUs (Intel Xeon)"}, {"method": "PBE", "program": "VASP 6.6.1", "values": {"formation energy": -0.516}}, {"method": "PBE", "program": "our DFT code", "values": {"formation energy": -0.519}, "vCPU_hours": 0.15, "longest_run": "Our DFT code, PBE single point with band energies (5 atoms, 320 k-points, bands at 190 k-points): 25 s on 4 vCPUs (Intel Xeon)"}, {"method": "PBEsol", "program": "our DFT code", "values": {"formation energy": -0.508}, "vCPU_hours": 0.14, "longest_run": "Our DFT code, PBEsol single point with band energies (5 atoms, 375 k-points, bands at 190 k-points): 22 s on 4 vCPUs (Intel Xeon)"}, {"method": "PBEsol", "program": "VASP 6.6.1", "values": {"formation energy": -0.504}}, {"method": "revPBE", "program": "our DFT code", "values": {"formation energy": -0.522}, "vCPU_hours": 0.15, "longest_run": "Our DFT code, revPBE single point with band energies (5 atoms, 320 k-points, bands at 190 k-points): 21 s on 4 vCPUs (Intel Xeon)", "notes_on_the_results": {"notes": ["Its formation energy is from fcc Sr (space group Fm-3m, ferromagnetic in revPBE, unlike the real metal), hcp Cd (space group P6_3/mmc) and rhombohedral Sb (space group R-3m)."]}}, {"method": "RPBE", "program": "our DFT code", "values": {"formation energy": -0.525}, "vCPU_hours": 0.14, "longest_run": "Our DFT code, RPBE single point with band energies (5 atoms, 320 k-points, bands at 161 k-points): 18 s on 4 vCPUs (Intel Xeon)", "notes_on_the_results": {"notes": ["Its formation energy is from fcc Sr (space group Fm-3m, ferromagnetic in RPBE, unlike the real metal), hcp Cd (space group P6_3/mmc) and rhombohedral Sb (space group R-3m)."]}}], "GGAs with dispersion forces": [{"method": "BEEF-vdW", "program": "VASP 6.6.1", "values": {"formation energy": -0.515}}, {"method": "optB86b-vdW", "program": "VASP 6.6.1", "values": {"formation energy": -0.517}}, {"method": "optB88-vdW", "program": "VASP 6.6.1", "values": {"formation energy": -0.542}}, {"method": "PBE+D3", "program": "our DFT code", "values": {"formation energy": -0.495}, "vCPU_hours": 0.11, "longest_run": "Our DFT code, PBE+D3 single point with band energies (5 atoms, 375 k-points, bands at 191 k-points): 26 s on 4 vCPUs (Intel Xeon)"}, {"method": "rev-vdW-DF2", "program": "VASP 6.6.1", "values": {"formation energy": -0.517}}, {"method": "revPBE+D3", "program": "our DFT code", "values": {"formation energy": -0.464}, "vCPU_hours": 0.12, "longest_run": "Our DFT code, revPBE+D3 relaxation (5 atoms, 288 k-points, 5 steps): 15 s on 4 vCPUs (Intel Xeon)"}, {"method": "rVV10", "program": "VASP 6.6.1", "values": {"formation energy": -0.495}}, {"method": "vdW-DF-cx", "program": "VASP 6.6.1", "values": {"formation energy": -0.505}}, {"method": "vdW-DF2", "program": "VASP 6.6.1", "values": {"formation energy": -0.507}}, {"method": "vdW-DF3-opt2", "program": "VASP 6.6.1", "values": {"formation energy": -0.515}}], "meta-GGAs": [{"method": "LAK", "program": "VASP 6.6.1", "values": {"formation energy": -0.61}}, {"method": "MS2", "program": "VASP 6.6.1", "values": {"formation energy": -0.505}}, {"method": "revTPSS", "program": "VASP 6.6.1", "notes": ["In our tests this functional took one or more elements, which it isn't run on, to energies that seem too low by over 0.1 eV per atom. A compound could do the same."], "values": {"formation energy": -0.503}}, {"method": "r²SCAN", "program": "our DFT code", "values": {"formation energy": -0.654, "cohesive energy": 2.46}, "vCPU_hours": 0.11, "longest_run": "Our DFT code, r²SCAN single point with band energies (5 atoms, 196 k-points, bands at 125 k-points): 21 s on 4 vCPUs (Intel Xeon)"}, {"method": "r²SCAN", "program": "VASP 6.6.1", "values": {"formation energy": -0.653, "cohesive energy": 2.45}}, {"method": "r²SCAN", "program": "ABINIT 10.8.3", "values": {"formation energy": -0.654}}, {"method": "r²SCAN+D3", "program": "our DFT code", "values": {"formation energy": -0.646}, "vCPU_hours": 0.1, "longest_run": "Our DFT code, r²SCAN+D3 single point with band energies (5 atoms, 196 k-points, bands at 117 k-points): 21 s on 4 vCPUs (Intel Xeon)", "notes_on_the_results": {"notes": ["Its formation energy is from fcc Sr (space group Fm-3m, ferromagnetic in r²SCAN+D3, unlike the real metal; the moments lower it by about 8 meV per atom), hcp Cd (space group P6_3/mmc) and rhombohedral Sb (space group R-3m)."]}}, {"method": "r²SCAN+D4", "program": "our DFT code", "values": {"formation energy": -0.645}, "vCPU_hours": 0.11, "longest_run": "Our DFT code, r²SCAN+D4 single point with band energies (5 atoms, 196 k-points, bands at 125 k-points): 21 s on 4 vCPUs (Intel Xeon)", "notes_on_the_results": {"notes": ["Its formation energy is from fcc Sr (space group Fm-3m, ferromagnetic in r²SCAN+D4, unlike the real metal; the moments lower it by about 8 meV per atom), hcp Cd (space group P6_3/mmc) and rhombohedral Sb (space group R-3m)."]}}, {"method": "r²SCAN+rVV10", "program": "our DFT code", "values": {"formation energy": -0.637, "cohesive energy": 2.68}, "vCPU_hours": 0.1, "longest_run": "Our DFT code, r²SCAN+rVV10 single point (5 atoms, 288 k-points): 13 s on 4 vCPUs (AMD EPYC)", "notes_on_the_results": {"notes": ["Its formation energy is from fcc Sr (space group Fm-3m, ferromagnetic in r²SCAN+rVV10, unlike the real metal; the moments lower it by about 8 meV per atom), hcp Cd (space group P6_3/mmc) and rhombohedral Sb (space group R-3m)."]}}, {"method": "r²SCAN-L", "program": "VASP 6.6.1", "notes": ["In our tests this functional took one or more elements, which it isn't run on, to energies that seem too low by over 0.1 eV per atom. A compound could do the same."], "values": {"formation energy": -0.61}}, {"method": "SCAN", "program": "VASP 6.6.1", "values": {"formation energy": -0.58}, "notes_on_the_results": {"notes": ["Its formation energy is from fcc Sr (space group Fm-3m, ferromagnetic in SCAN, unlike the real metal), hcp Cd (space group P6_3/mmc) and rhombohedral Sb (space group R-3m)."]}}, {"method": "r²SCAN+rVV10, corrected for spin–orbit coupling", "program": "our DFT code", "structure_from": "r²SCAN+rVV10", "spin_orbit_shift_from": {"formation energy": "r²SCAN+rVV10+SOC in our DFT code"}, "values": {"formation energy": -0.637}, "vCPU_hours": 0.073, "longest_run": "Our DFT code, r²SCAN+rVV10+SOC single point with band energies (5 atoms, 108 k-points, bands at 10 k-points): 14 s on 4 vCPUs (AMD EPYC)", "notes_on_the_results": {"notes": ["Its formation energy is from fcc Sr (space group Fm-3m, ferromagnetic in r²SCAN+rVV10, unlike the real metal; the moments lower it by about 8 meV per atom), hcp Cd (space group P6_3/mmc) and rhombohedral Sb (space group R-3m)."]}}, {"method": "r²SCAN, corrected for spin–orbit coupling", "program": "our DFT code", "structure_from": "r²SCAN", "spin_orbit_shift_from": {"formation energy": "r²SCAN+SOC in our DFT code"}, "values": {"formation energy": -0.653}, "vCPU_hours": 0.077, "longest_run": "Our DFT code, r²SCAN+SOC single point with band energies (5 atoms, 108 k-points, bands at 10 k-points): 17 s on 4 vCPUs (Intel Xeon)"}], "hybrid functionals": [{"method": "HSE06", "program": "our DFT code", "values": {"formation energy": -0.625}, "vCPU_hours": 0.25, "longest_run": "Our DFT code, HSE06 single point with band energies (5 atoms, 144 k-points, bands at 2 k-points): 15 s on 16 vCPUs (AMD EPYC)", "notes_on_the_results": {"notes": ["Its formation energy is from fcc Sr (space group Fm-3m, ferromagnetic in the lowest state that our search found in HSE06, unlike the real metal; the moments lower it by about 5 meV per atom), hcp Cd (space group P6_3/mmc) and rhombohedral Sb (space group R-3m)."]}}, {"method": "HSE06", "program": "VASP 6.6.1", "values": {"formation energy": -0.624}}, {"method": "HSE06+D3", "program": "our DFT code", "values": {"formation energy": -0.607}, "vCPU_hours": 0.29, "longest_run": "Our DFT code, r²SCAN+rVV10 single point with band energies (5 atoms, 196 k-points, bands at 118 k-points): 21 s on 4 vCPUs (Intel Xeon)", "notes_on_the_results": {"notes": ["Its formation energy is from fcc Sr (space group Fm-3m, ferromagnetic in the lowest state that our search found in HSE06+D3, unlike the real metal; the moments lower it by about 5 meV per atom), hcp Cd (space group P6_3/mmc) and rhombohedral Sb (space group R-3m)."]}}, {"method": "HSEsol", "program": "our DFT code", "values": {"formation energy": -0.619}, "vCPU_hours": 1.2, "longest_run": "Our DFT code, HSEsol relaxation (5 atoms, 75 k-points, 5 steps): 3.4 min on 16 vCPUs (Intel Xeon)", "notes_on_the_results": {"notes": ["Its formation energy is from fcc Sr (space group Fm-3m, ferromagnetic in the lowest state that our search found in HSEsol, unlike the real metal), hcp Cd (space group P6_3/mmc) and rhombohedral Sb (space group R-3m)."]}}, {"method": "PBE0", "program": "our DFT code", "values": {"formation energy": -0.646}, "vCPU_hours": 0.48, "longest_run": "Our DFT code, PBE0 single point with band energies (5 atoms, 144 k-points, bands at 2 k-points): 33 s on 16 vCPUs (AMD EPYC)"}, {"method": "r²SCAN0", "program": "our DFT code", "values": {"formation energy": -0.74}, "vCPU_hours": 0.52, "longest_run": "Our DFT code, r²SCAN0 relaxation (5 atoms, 75 k-points, 4 steps): 50 s on 16 vCPUs (Intel Xeon)", "notes_on_the_results": {"notes": ["Its formation energy is from fcc Sr (space group Fm-3m, ferromagnetic in the lowest state that our search found in r²SCAN0, unlike the real metal), hcp Cd (space group P6_3/mmc) and rhombohedral Sb (space group R-3m)."]}}, {"method": "r²SCANh", "program": "our DFT code", "values": {"formation energy": -0.688}, "vCPU_hours": 0.41, "longest_run": "Our DFT code, r²SCANh single point with band energies (5 atoms, 144 k-points, bands at 2 k-points): 29 s on 16 vCPUs (Intel Xeon)", "notes_on_the_results": {"notes": ["Its formation energy is from fcc Sr (space group Fm-3m, ferromagnetic in the lowest state that our search found in r²SCANh, unlike the real metal; the moments lower it by about 15 meV per atom), hcp Cd (space group P6_3/mmc) and rhombohedral Sb (space group R-3m)."]}}, {"method": "HSE06, corrected for spin–orbit coupling", "program": "our DFT code", "structure_from": "HSE06", "spin_orbit_shift_from": {"formation energy": "r²SCAN+SOC in our DFT code"}, "values": {"formation energy": -0.624}, "vCPU_hours": 4.4, "longest_run": "Our DFT code, HSE06+SOC single point with band energies (5 atoms, 144 k-points, bands at 4 k-points): 9.0 min on 16 vCPUs (Intel Xeon)", "notes_on_the_results": {"notes": ["Its formation energy is from fcc Sr (space group Fm-3m, ferromagnetic in the lowest state that our search found in HSE06, unlike the real metal; the moments lower it by about 5 meV per atom), hcp Cd (space group P6_3/mmc) and rhombohedral Sb (space group R-3m)."]}}]}, "without_a_value": [{"methods": ["B3LYP in our DFT code"], "why": "It ran, and gave no value of this that we count. Its report says: Elemental Sb couldn't be calculated in B3LYP, so there is no formation energy."}, {"methods": ["OFR2 in VASP"], "why": "It gave no result. The electrons did not reach self-consistency."}], "notes_on_the_results": {"notes_on_several_methods": [{"methods": ["r²SCAN", "r²SCAN, corrected for spin–orbit coupling"], "note": "Its formation energy is from fcc Sr (space group Fm-3m, ferromagnetic in r²SCAN, unlike the real metal; the moments lower it by about 8 meV per atom), hcp Cd (space group P6_3/mmc) and rhombohedral Sb (space group R-3m)."}]}}